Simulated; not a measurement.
{"formula": "K2TcI4Cl2", "space_group": "C2/m", "property": "refractive index and optical absorption", "method": {"name": "r²SCAN+rVV10 by independent particles, moved to HSE06's gap, without excitons, local fields, phonons or spin–orbit coupling", "program": "dft", "known_error": "We have no test on magnets, and in our tests on 54 other crystals with direct gaps over 1.2 eV, it missed the refractive index measured below the gap by 3% on average."}, "notes": ["In a magnet one shift for all transitions is crude, and those within an ion's own shell, which colour many such crystals, are missing. If p, d or f levels of I form a band edge, spin–orbit coupling mixes them, which can brighten a weak or forbidden transition, though not one that parity forbids, and can shrink the spread between polarisations.", "Spin–orbit coupling, which is left out, may change the gap and this spectrum.", "The onsets share the error of HSE06's gap. In our one test on a magnet of a 4d or 5d metal HSE06's gap was about 2 eV wider than the measured one, and in 44 magnetic insulators of 3d metals it missed by 0.7 eV on average.", "The remaining notes are on the crystal's structure and ground state.", "Without a U, the gap in r²SCAN+rVV10 of a compound with moments on an open d shell can be several times too narrow.", "r²SCAN+rVV10 can choose the wrong magnetic order, or give one to a crystal that really has none."], "structure": {"cell": {"a": 12.651, "b": 7.867, "c": 7.901, "beta": 128.89}, "sites": [["K", "4i", 0.2492, 0, 0.7941], ["Tc", "2a", 0, 0, 0], ["I", "8j", 0.033, 0.2457, 0.2762], ["Cl", "4i", 0.2358, 0, 0.1854]], "relaxed_in": "r²SCAN+rVV10", "starting_structure": "a calculated one from the Alexandria database"}, "values": {"refractive_index_at_long_wavelengths": 2.22, "electronic_permittivity": 4.94, "refractive_index_at_589_nm": 2.66, "refractive_index_at_589_nm_by_polarisation": {"at 29° from a": 2.23, "at 10° from c": 2.76, "along b": 2.94}, "birefringence_at_long_wavelengths": 0.268, "birefringence_at_589_nm": 0.707, "abbe_number": null, "onset_of_direct_absorption_at_1_per_μm_eV": 2.18, "onset_above_band_gap_eV": 0.29, "onset_of_direct_absorption_at_10_per_μm_eV": 2.36, "direct_absorption_at_589_nm_per_μm": 0.39, "efficiency_of_an_ideal_solar_cell_0.5_μm_thick_by_direct_absorption_percent": 17.2}, "ground_state": {"method": "r²SCAN+rVV10", "program": "dft", "energy_above_hull_meV_per_atom": 15, "magnetic_order": "antiferromagnetic"}, "notes_on_the_results": {"notes": ["Every transition is moved up by 0.71 eV, which makes the least direct gap 1.95 eV, as in HSE06. The band gap in HSE06 is 1.89 eV, and without phonons nothing is absorbed between the two.", "The transition across r²SCAN+rVV10's least direct gap is forbidden or nearly so: its Kane energy 2|p|²/m is under 0.01 eV. The first transition at that point whose mean Kane energy is 1 eV or more lies 1.56 eV higher.", "Some polarisation reaches 1 per μm at 2.14 eV, and at 2.45 eV all of them do, a spread of 0.31 eV. The first polarisation lies at 5° from b and the last nearly perpendicular to the bc plane, 90° apart.", "Up to 9 eV, the mean ε₂, smoothed by 0.1 eV, has 5 peaks, of which the lowest in energy and the most prominent are 3.5 at 2.5 eV, 4.4 at 3.9 eV, 2.2 at 6.1 eV and 5.0 at 8.0 eV.", "Light of 589 nm lies above the direct gap, so the index there is the real part of a complex one, which we haven't tested and which can change fast with the wavelength. The mean index doesn't rise from 656 nm to 486, where it is 2.49 and 2.42, so it has no Abbe number.", "Sunlight (AM1.5G) offers 17.2 mA/cm² above the band gap of 1.89 eV, of which a film 500 nm thick on a mirror, with no reflection at its front, absorbs 11.8 by direct transitions. With only the radiative loss of a perfect absorber with that gap, a film's efficiency would be 17.2%."]}, "run_times": {"this_property": ["HSE06 single point with band energies (18 atoms, 12 k-points, bands at 7 k-points, spin-polarised): 45 s on 32 vCPUs (Intel Xeon).", "r²SCAN+rVV10 single point with independent-particle optics (18 atoms, 64 k-points, 230 bands, k·p interpolation between the k-points, spin-polarised): 4.9 min on 16 vCPUs (Intel Xeon).", "r²SCAN+rVV10 single point with independent-particle optics (18 atoms, 64 k-points, 1 k-point for the optics, 40 empty bands, spin-polarised): 1.8 min on 16 vCPUs (Intel Xeon).", "Together these used 2.2 vCPU-hours."]}}